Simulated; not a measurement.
{"formula": "Cs2Li2GeO4", "space_group": "P-1", "property": "infrared spectrum", "method": {"name": "r²SCAN, from the harmonic vibrations at Γ and the Born charges", "program": "dft", "known_error": "In our tests of r²SCAN on 200 measured infrared and Raman lines of 41 crystals, half of the frequencies were within 1.6% and nine in ten within 7%, soft ones worst, but no intensity was compared with a measurement."}, "notes": ["By symmetry, the optical modes are 27Ag, seen in Raman spectra alone; and 24Au, seen in infrared spectra alone.", "Only a few kinds of bond are examined in naming a mode's motion, so it may also stretch others.", "The lines are at their harmonic, transverse frequencies. Stability away from Γ wasn't calculated. Intensities are areas, averaged over directions and for a mole of the formula as it's written. A relative one has the largest as 100, and is null where symmetry forbids the line. Only the main shares of the kinetic energy are given.", "The remaining notes are on the crystal's structure and ground state.", "The gap in r²SCAN is typically 20 to 30% too narrow, by our tests."], "caution": "Some of these results are doubtful; see the notes after them.", "structure": {"cell": {"a": 5.678, "b": 5.825, "c": 9.434, "alpha": 84.25, "beta": 76.22, "gamma": 86.99}, "sites": [["Cs", "2i", 0.0174, 0.1487, 0.2875], ["Cs", "2i", 0.2859, 0.7306, 0.016], ["Li", "2i", 0.1946, 0.5866, 0.4215], ["Li", "2i", 0.4322, 0.1835, 0.4397], ["Ge", "2i", 0.3615, 0.3182, 0.7054], ["O", "2i", 0.1426, 0.3599, 0.5958], ["O", "2i", 0.2353, 0.2006, 0.8826], ["O", "2i", 0.4063, 0.8608, 0.3988], ["O", "2i", 0.4811, 0.4291, 0.2902]], "relaxed_in": "r²SCAN", "starting_structure": "a measured one from the Crystallography Open Database"}, "values": {"infrared_active_lines": 24, "strongest_line_cm-1": 630, "its_intensity_km_per_mol": 630, "total_intensity_km_per_mol": 3945, "highest_polar_longitudinal_frequency_cm-1": 775, "lines": [{"frequency_cm-1": 48, "symmetry": "Ag", "relative_intensity": null, "raman_active": true, "kinetic_energy": "Cs 92%"}, {"frequency_cm-1": 51, "symmetry": "Au", "relative_intensity": 2, "raman_active": false, "kinetic_energy": "Cs 89%"}, {"frequency_cm-1": 52, "symmetry": "Ag", "relative_intensity": null, "raman_active": true, "kinetic_energy": "Cs 97%"}, {"frequency_cm-1": 56, "symmetry": "Ag", "relative_intensity": null, "raman_active": true, "kinetic_energy": "Cs 98%"}, {"frequency_cm-1": 64, "symmetry": "Au", "relative_intensity": 5, "raman_active": false, "kinetic_energy": "Cs 68%, O 15%"}, {"frequency_cm-1": 69, "symmetry": "Ag", "relative_intensity": null, "raman_active": true, "kinetic_energy": "Cs 92%"}, {"frequency_cm-1": 70, "symmetry": "Au", "relative_intensity": 4, "raman_active": false, "kinetic_energy": "Cs 77%"}, {"frequency_cm-1": 81, "symmetry": "Ag", "relative_intensity": null, "raman_active": true, "kinetic_energy": "Cs 91%"}, {"frequency_cm-1": 91, "symmetry": "Au", "relative_intensity": 8, "raman_active": false, "kinetic_energy": "Cs 72%"}, {"frequency_cm-1": 97, "symmetry": "Au", "relative_intensity": 13, "raman_active": false, "kinetic_energy": "Cs 44%, Ge 26%, O 26%"}, {"frequency_cm-1": 100, "symmetry": "Au", "relative_intensity": 10, "raman_active": false, "kinetic_energy": "Cs 49%, O 24%, Ge 23%"}, {"frequency_cm-1": 105, "symmetry": "Ag", "relative_intensity": null, "raman_active": true, "kinetic_energy": "Cs 57%, O 22%, Ge 21%"}, {"frequency_cm-1": 112, "symmetry": "Ag", "relative_intensity": null, "raman_active": true, "kinetic_energy": "O 46%, Ge 35%, Cs 18%", "motion": "shifts GeO₄ groups"}, {"frequency_cm-1": 126, "symmetry": "Ag", "relative_intensity": null, "raman_active": true, "kinetic_energy": "Cs 41%, O 30%, Ge 28%"}, {"frequency_cm-1": 146, "symmetry": "Ag", "relative_intensity": null, "raman_active": true, "kinetic_energy": "Ge 58%, O 33%", "motion": "shifts GeO₄ groups"}, {"frequency_cm-1": 165, "symmetry": "Au", "relative_intensity": 1, "raman_active": false, "kinetic_energy": "O 91%", "motion": "turns GeO₄ groups"}, {"frequency_cm-1": 175, "symmetry": "Ag", "relative_intensity": null, "raman_active": true, "kinetic_energy": "O 89%", "motion": "turns GeO₄ groups"}, {"frequency_cm-1": 182, "symmetry": "Ag", "relative_intensity": null, "raman_active": true, "kinetic_energy": "O 85%", "motion": "turns GeO₄ groups"}, {"frequency_cm-1": 193, "symmetry": "Au", "relative_intensity": 3, "raman_active": false, "kinetic_energy": "O 95%", "motion": "turns GeO₄ groups"}, {"frequency_cm-1": 198, "symmetry": "Au", "relative_intensity": 8, "raman_active": false, "kinetic_energy": "O 91%", "motion": "turns GeO₄ groups"}, {"frequency_cm-1": 213, "symmetry": "Ag", "relative_intensity": null, "raman_active": true, "kinetic_energy": "O 78%, Ge 20%", "motion": "turns GeO₄ groups"}, {"frequency_cm-1": 283, "symmetry": "Au", "relative_intensity": 25, "raman_active": false, "kinetic_energy": "Li 65%, O 28%"}, {"frequency_cm-1": 288, "symmetry": "Ag", "relative_intensity": null, "raman_active": true, "kinetic_energy": "O 51%, Li 44%"}, {"frequency_cm-1": 295, "symmetry": "Ag", "relative_intensity": null, "raman_active": true, "kinetic_energy": "O 73%, Li 23%", "motion": "bends GeO₄ groups"}, {"frequency_cm-1": 301, "symmetry": "Au", "relative_intensity": 16, "raman_active": false, "kinetic_energy": "O 57%, Ge 26%, Li 17%", "motion": "bends GeO₄ groups"}, {"frequency_cm-1": 314, "symmetry": "Ag", "relative_intensity": null, "raman_active": true, "kinetic_energy": "O 67%, Li 21%", "motion": "bends GeO₄ groups"}, {"frequency_cm-1": 318, "symmetry": "Au", "relative_intensity": 16, "raman_active": false, "kinetic_energy": "O 73%", "motion": "bends GeO₄ groups"}, {"frequency_cm-1": 338, "symmetry": "Ag", "relative_intensity": null, "raman_active": true, "kinetic_energy": "O 68%, Li 19%", "motion": "bends GeO₄ groups"}, {"frequency_cm-1": 343, "symmetry": "Au", "relative_intensity": 25, "raman_active": false, "kinetic_energy": "O 68%, Li 16%, Ge 16%", "motion": "bends GeO₄ groups"}, {"frequency_cm-1": 355, "symmetry": "Au", "relative_intensity": 17, "raman_active": false, "kinetic_energy": "O 69%, Ge 16%", "motion": "bends GeO₄ groups"}, {"frequency_cm-1": 359, "symmetry": "Ag", "relative_intensity": null, "raman_active": true, "kinetic_energy": "Li 87%"}, {"frequency_cm-1": 371, "symmetry": "Au", "relative_intensity": 33, "raman_active": false, "kinetic_energy": "Li 50%, O 43%"}, {"frequency_cm-1": 385, "symmetry": "Ag", "relative_intensity": null, "raman_active": true, "kinetic_energy": "Li 80%, O 20%"}, {"frequency_cm-1": 401, "symmetry": "Ag", "relative_intensity": null, "raman_active": true, "kinetic_energy": "O 75%", "motion": "bends GeO₄ groups"}, {"frequency_cm-1": 416, "symmetry": "Au", "relative_intensity": 14, "raman_active": false, "kinetic_energy": "Li 62%, O 35%"}, {"frequency_cm-1": 435, "symmetry": "Ag", "relative_intensity": null, "raman_active": true, "kinetic_energy": "Li 53%, O 44%"}, {"frequency_cm-1": 454, "symmetry": "Au", "relative_intensity": 57, "raman_active": false, "kinetic_energy": "Li 74%, O 24%"}, {"frequency_cm-1": 456, "symmetry": "Ag", "relative_intensity": null, "raman_active": true, "kinetic_energy": "Li 53%, O 41%"}, {"frequency_cm-1": 466, "symmetry": "Au", "relative_intensity": 22, "raman_active": false, "kinetic_energy": "Li 84%"}, {"frequency_cm-1": 485, "symmetry": "Au", "relative_intensity": 10, "raman_active": false, "kinetic_energy": "Li 81%"}, {"frequency_cm-1": 542, "symmetry": "Ag", "relative_intensity": null, "raman_active": true, "kinetic_energy": "Li 92%"}, {"frequency_cm-1": 549, "symmetry": "Au", "relative_intensity": 63, "raman_active": false, "kinetic_energy": "Li 77%, O 22%"}, {"frequency_cm-1": 582, "symmetry": "Ag", "relative_intensity": null, "raman_active": true, "kinetic_energy": "Li 83%"}, {"frequency_cm-1": 630, "symmetry": "Au", "relative_intensity": 100, "raman_active": false, "kinetic_energy": "O 81%, Ge 17%", "motion": "stretches Ge–O antisymmetrically"}, {"frequency_cm-1": 652, "symmetry": "Ag", "relative_intensity": null, "raman_active": true, "kinetic_energy": "O 76%, Ge 17%", "motion": "stretches Ge–O antisymmetrically"}, {"frequency_cm-1": 678, "symmetry": "Au", "relative_intensity": 88, "raman_active": false, "kinetic_energy": "O 83%, Ge 15%", "motion": "stretches Ge–O antisymmetrically"}, {"frequency_cm-1": 695, "symmetry": "Ag", "relative_intensity": null, "raman_active": true, "kinetic_energy": "O 81%, Ge 16%", "motion": "stretches Ge–O antisymmetrically"}, {"frequency_cm-1": 715, "symmetry": "Au", "relative_intensity": 75, "raman_active": false, "kinetic_energy": "O 82%, Ge 16%", "motion": "stretches Ge–O antisymmetrically"}, {"frequency_cm-1": 721, "symmetry": "Ag", "relative_intensity": null, "raman_active": true, "kinetic_energy": "O 94%", "motion": "stretches Ge–O"}, {"frequency_cm-1": 746, "symmetry": "Au", "relative_intensity": 11, "raman_active": false, "kinetic_energy": "O 88%", "motion": "stretches Ge–O"}, {"frequency_cm-1": 756, "symmetry": "Ag", "relative_intensity": null, "raman_active": true, "kinetic_energy": "O 81%, Ge 19%", "motion": "stretches Ge–O antisymmetrically"}]}, "ground_state": {"method": "r²SCAN", "program": "dft", "energy_above_hull_meV_per_atom": 0, "magnetic_order": "none"}, "notes_on_the_results": {"notes": ["The second strongest line, at 678 cm⁻¹, is 88% as strong as the strongest, so a small error could make them change places.", "The Born charges, as means over directions and each element's atoms, are 1.35 for Cs, 1.01 for Li, 2.79 for Ge and −1.87 for O. A line's dipole needn't follow from the mean Born charges, since their principal values run from −2.49 to −1.52 for O."]}, "run_times": {"this_property": ["r²SCAN DFPT Γ-point phonons, permittivity and Born charges with their ground state (18 atoms, 32 k-points, further k-points of its own for the field's response): 44 s on 16 vCPUs (AMD EPYC)."]}}